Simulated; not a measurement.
{"formula": "KAuSe", "space_group": "Cmcm", "property": "point defect", "of": {"defect": "interstitial Se"}, "method": {"name": "r²SCAN+rVV10 supercell at one k-point, searched from several starting structures in PBEsol, corrected for its size, and set against HSE06's band edges", "program": "VASP 6.6.1, with our DFT code for the band edges and the permittivity, and pydefect 0.10.1 for the correction"}, "notes": ["Charges from +2 to −2 were calculated, in a supercell of 48 atoms whose images lie 12.3 Å apart. There, at one mean-value k-point, away from Γ, VASP relaxed 16 defect structures with PBEsol, and then, with r²SCAN+rVV10, the best at each charge that the defect held. A relaxation stops, often at its first step in the second functional, once it is predicted to gain under 4 meV more in the first or 8 meV in the second, and that gain is counted. One that runs out of steps may have up to 50 meV left. The size correction (after Kumagai and Oba) uses a static permittivity of 5.5 to 10.7 by axis.", "Only its likeliest places were calculated, so a lower one may have been missed. Only the nearest neighbours are listed, so longer bonds may be left out.", "The remaining notes are on the crystal's structure and ground state.", "The gap in r²SCAN+rVV10 is typically 20 to 30% too narrow, by our tests.", "With spin–orbit coupling a gap in r²SCAN+rVV10 is usually too narrow, so it needn't be nearer the real one than the gap without."], "caution": "Some of these results are doubtful; see the notes after them.", "values": {"stable_charges": null, "transition_levels": null, "formation_energy_with_fermi_level_at_valence_band_top_eV": null, "formation_energy_with_fermi_level_in_mid_gap_eV": null}, "structure": {"cell": {"a": 6.413, "b": 8.099, "c": 6.593}, "sites": [["K", "4c", 0, 0.3641, 0.25], ["Au", "4a", 0, 0, 0], ["Se", "4c", 0, 0.7785, 0.25]], "relaxed_in": "r²SCAN+rVV10", "starting_structure": "a measured one from the Crystallography Open Database"}, "ground_state": {"method": "r²SCAN+rVV10", "program": "our DFT code", "energy_above_hull_meV_per_atom": 0, "magnetic_order": "none"}, "notes_on_the_results": {"notes": ["The band edges are HSE06's, by our DFT code, 2.7 eV apart. Aligned by the mean electrostatic potential, HSE06's valence-band top lies 0.38 eV below r²SCAN+rVV10's, and its conduction-band bottom 0.18 eV above r²SCAN+rVV10's, whose gap is 2.18 eV with the supercell's settings. These values leave out spin–orbit coupling, which narrows the ground state's gap by 0.12 eV. Unless it is said below, a deep level stays put while those edges move, so its depth changes by that edge's shift.", "The defect's levels aren't settled, since at a charge of −1 and −2 the whole cell rearranged. Started from the same rearrangement, the perfect supercell gains nothing that matters in PBEsol, so the rearrangement is the defect's own, and reaches too far for this cell.", "The study goes on without counting those runs of the defect, so none of the numbers below is settled. That leaves no calculated state at a charge of −1 and −2, though one there may be stable. It may lie far lower, so any formation energy below may be far too high, and any charge beyond those that were calculated is a guess. The states that are counted give no level in the gap.", "At a charge of 0, it has 1 Se at 2.39 Å and 1 Au at 2.41 Å, and one Se atom has moved 1.3 Å away from it.", "Formation energy, not settled: 1.09 eV with the Fermi level in mid-gap (1.09 eV at the valence-band top and 1.09 eV at the conduction-band bottom), under the conditions of growth that favour the defect most, with a chemical potential, counted from the element at 0 K, of −0.32 eV for Se, in equilibrium with solid KAuSe₂ from the Materials Project. Under the conditions that favour it least, it costs 0.34 eV more.", "At a charge of 0, −1 and −2 at least one starting structure didn't settle, or rearranged the whole cell, and is left out.", "These further numbers aren't settled. States at a charge of −1 and −2 aren't counted, since the whole cell rearranged. If they are counted, then by r²SCAN+rVV10's own states, at +2, +1, 0, −1 and −2, (0/−1) lies 0.41 eV below the conduction-band bottom, and (−1/−2) lies 0.17 eV below the conduction-band bottom."], "on_the_method": {"known_error": "This sort of defect wasn't checked systematically, but donors' levels deeper than 0.1 eV were 0.4 eV from measured ones on average, and anion vacancies' 0.6 eV; formation energies were 0.5 eV off for Schottky and Frenkel pairs, nearly all in halides, and a like calculation of neutral oxygen vacancies was 0.8 eV off."}}, "run_times": {"this_property": ["Our DFT code, r²SCAN single point, 2 runs (6 atoms): 7 s (60 k-points) and 9 s (216 k-points) on 4 vCPUs (AMD EPYC).", "Our DFT code, r²SCAN single point with band energies, 3 runs (6 atoms, 60 k-points): from 7 s (bands at 16 k-points) to 11 s (bands at 76 k-points) on 4 vCPUs (AMD EPYC), summing to 26 s.", "Our DFT code, HSE06 single point with band energies (6 atoms, 64 k-points, bands at 3 k-points): 45 s on 16 vCPUs (AMD EPYC).", "Our DFT code, r²SCAN single point with band energies (6 atoms, 180 k-points, bands at 4 k-points): 11 s on 4 vCPUs (AMD EPYC).", "Our DFT code, r²SCAN DFPT Γ-point phonons, permittivity and Born charges with their ground state (6 atoms, 108 k-points, further k-points of its own for the field's response): 31 s on 16 vCPUs (AMD EPYC).", "pydefect, finite-size charge corrections, 15 runs: 2 to 4 s each on 4 vCPUs (Intel Xeon), summing to 38 s.", "Its runs, timed or not, include those on the perfect crystal, and any on an element, but not those behind its hull of competing phases."]}}